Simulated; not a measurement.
{"material": "amorphous SiO₂/largely crystalline HfO₂ with an oxide layer of 75% Sr and 25% Sn", "family": "dipole layers between amorphous silica and largely crystalline hafnia", "design": {"dopant": "Sr", "codopant": "Sn", "share": 25}, "added_cations_1e14_per_cm2": {"Sn": 1.81, "Sr": 5.44}, "method": "Learned potentials made this structure. NEP89 quenched the two films, and PET-MAD relaxed them, and then, with every mass set to 25 u, melted the middle of the stack at 5000 K, held it at 3200 K for 4.5 ps, cooled it to 1400 K in 9 ps and then to 100 K, and relaxed it. r²SCAN at 500 eV (PAW, Γ point, dipole correction) then relaxed it for up to 12 steps, towards 0.12 eV/Å. Atoms tagged 0 stayed where the potentials put them, and those tagged 2 moved as one body. The undoped stacks' and crystalline oxides' values were calculated beforehand in the DFT code, with the same PAW files. A threshold shift is the vacuum step of a blank, which is the same stack with a layer of HfO₂, less this stack's.", "check_against_measurements": "This method missed its check: for six elements, differences between mean shifts were 0.32 V off, where 0.25 was allowed and predicting no change gives 0.44. That supports a large change's direction, and not its size. The other quantities are unchecked. No measured shift was compared for Sn. Measured with Sr alone, in other stacks: the most negative of five caps of unknown dose (Kirsch et al., Applied Physics Letters, 2008), whose shifts were 0.25 to 0.6 V in size (Sivasubramani et al., VLSI Symposium 2007).", "limits": "There is no silicon channel, gate metal or fixed charge, and the layer was put at the interface by hand. The potentials have no explicit long-range electrostatics. PET-MAD's energies favour large dipoles more than r²SCAN's do, so it probably exaggerates differences between layers. The slab's free faces can set its gap. The melt's height is fixed by an assumed volume for each oxide, which the added thickness mostly repeats.", "note": "This is one small glass. Its step scatters from glass to glass by 0.6 to 1.2 V, depending on the layer, so only the mean of many is a prediction. A state's shares are as the DFT code divides it among the atoms, and another division would give other shares.", "zero_of_the_shifts": "The blank only adds HfO₂ to HfO₂, which should shift nothing, yet its vacuum step lies 0.26 ± 0.05 V from that of the stack with no layer, for an unknown cause. So the zero of these shifts is unsure by about that much, and those from the blank were mostly more negative than the measured ones.", "threshold_shift_of_all_cells_V": {"mean": -0.89, "standard_error": 0.088, "cells": 121, "mean_from_the_stack_with_no_layer": -0.623}, "r2SCAN": {"vacuum_step_hafnia_less_silica_eV": 0.271, "slab_gap_eV": 3.5, "highest_filled_state_shares": {"O": 0.95, "Si": 0.0, "Hf": 0.04, "Sn": 0.01, "Sr": 0.0}, "lowest_empty_state_shares": {"O": 0.6, "Si": 0.09, "Hf": 0.05, "Sn": 0.2, "Sr": 0.06}, "threshold_shift_V": -2.125, "largest_force_left_eV_per_angstrom": 0.11, "dopants": {"Sn": {"effective_coordination_number": 5.03, "oxygen_bond_angstrom": 2.052, "share_of_its_oxygens_on_Si": 0.55, "share_of_its_oxygens_on_Hf": 0.55}, "Sr": {"effective_coordination_number": 4.96, "oxygen_bond_angstrom": 2.542, "share_of_its_oxygens_on_Si": 0.45, "share_of_its_oxygens_on_Hf": 0.59}}, "Si_O_Si_bridges": 42, "oxygens_on_one_Si": 12, "O_O_bonds": 0}, "structure_from_the_learned_potentials": {"cell_angstrom": [10.5, 10.5, 29.0], "elements": "O O O O O O O O O O Si O O Si O Si O Si Si Si O O Si O Si Si O O O O O O O O O Si Si Si Si O O O O Si Si Si Si O O O O O O Si O Si Si Si O Si Si O O O Si O O O O O O O Hf O O Hf O O O Hf Hf O Hf O Hf Hf Hf Hf O Hf O O Hf O O O Hf Hf Hf O O O O O O O O O O O O Hf Hf O Hf Hf O O O Hf O O Hf O O O O O Hf O O O O O O Hf O O Hf O O O O Hf O Sn O O O O Sr O O Sr O O Sr O Sr Sn Sr Sr", "tags": "000000101001100110010111001110000001011111110011010100101011101010111111111211222211112211212122112222211112221211221211111121212122122122112222111111111111111111", "positions_angstrom": [[5.554, 1.892, 6.125], [6.562, 4.452, 5.617], [10.26, 9.547, 7.563], [0.335, 1.472, 8.682], [4.855, 10.169, 7.49], [3.696, 0.195, 5.149], [9.755, 4.187, 11.701], [0.95, 10.071, 5.236], [1.29, 9.066, 12.543], [6.982, 8.707, 7.591], [5.445, 3.518, 6.42], [0.254, 9.66, 16.826], [4.793, 1.033, 10.975], [2.313, 3.588, 6.053], [0.058, 5.784, 7.828], [3.475, 7.467, 9.578], [9.907, 8.985, 14.481], [0.138, 5.9, 6.214], [1.889, 1.726, 8.285], [1.097, 8.921, 14.194], [4.656, 7.613, 8.395], [2.037, 7.247, 8.846], [9.325, 9.586, 15.975], [7.873, 3.618, 9.412], [2.177, 0.62, 5.609], [10.296, 10.442, 8.891], [8.074, 1.825, 11.485], [2.368, 0.904, 11.78], [8.528, 2.989, 13.749], [8.821, 9.131, 5.532], [3.919, 3.954, 5.962], [5.776, 3.847, 8.009], [0.394, 7.495, 5.864], [2.238, 0.575, 7.218], [6.264, 9.827, 5.349], [4.816, 9.815, 11.067], [7.304, 8.705, 5.977], [3.372, 1.852, 10.956], [0.943, 6.047, 9.137], [10.048, 6.619, 12.994], [8.875, 0.092, 9.718], [6.154, 5.53, 10.002], [3.581, 8.887, 10.418], [2.688, 4.873, 10.962], [7.601, 5.665, 6.06], [6.919, 4.729, 8.814], [8.876, 0.379, 11.387], [1.69, 7.572, 14.774], [7.612, 5.646, 7.682], [3.596, 6.201, 10.61], [9.173, 5.46, 5.613], [10.357, 0.729, 11.902], [2.057, 3.175, 7.601], [10.387, 9.056, 6.02], [0.866, 9.836, 10.002], [5.102, 0.3, 6.006], [6.479, 5.744, 11.608], [5.566, 8.991, 8.356], [1.782, 4.722, 9.615], [1.162, 10.332, 11.55], [8.47, 3.325, 12.191], [7.103, 7.134, 5.523], [5.056, 9.494, 12.567], [1.957, 2.213, 5.187], [0.039, 5.626, 11.836], [1.336, 4.87, 5.703], [5.927, 9.596, 9.827], [7.619, 6.896, 11.583], [3.447, 3.445, 11.288], [10.498, 6.404, 10.394], [2.988, 1.689, 9.412], [8.212, 9.719, 12.241], [7.001, 4.2, 14.588], [5.655, 5.431, 15.633], [8.4, 6.845, 20.174], [1.295, 7.217, 22.318], [8.096, 3.993, 16.278], [0.014, 4.348, 17.73], [8.295, 5.852, 23.794], [10.045, 4.552, 23.423], [4.797, 1.968, 22.321], [4.797, 5.849, 23.79], [1.546, 3.185, 18.413], [8.332, 1.431, 20.149], [1.134, 8.467, 18.505], [8.622, 2.919, 17.798], [6.543, 9.801, 23.42], [6.548, 4.556, 23.421], [3.037, 1.711, 18.098], [6.432, 0.772, 19.593], [6.544, 8.328, 22.028], [9.656, 9.346, 19.151], [1.294, 1.966, 22.323], [1.373, 1.88, 20.168], [1.294, 8.657, 23.844], [8.293, 0.599, 23.798], [4.785, 8.189, 18.322], [6.654, 7.141, 15.912], [10.043, 9.803, 23.421], [3.046, 3.078, 22.037], [10.045, 3.078, 22.035], [8.292, 8.658, 23.84], [4.798, 3.408, 23.848], [1.743, 2.584, 16.225], [3.304, 4.42, 18.427], [4.68, 6.844, 20.052], [10.137, 6.973, 18.071], [4.792, 0.599, 23.793], [10.045, 8.328, 22.031], [3.045, 8.329, 22.031], [1.259, 4.54, 19.972], [8.294, 7.216, 22.316], [2.857, 5.887, 19.707], [8.051, 6.181, 14.621], [4.794, 7.217, 22.317], [3.046, 4.552, 23.423], [6.904, 9.53, 18.7], [1.296, 5.848, 23.792], [8.528, 4.191, 19.329], [8.24, 8.071, 18.615], [8.468, 8.283, 16.545], [1.634, 5.238, 12.15], [10.202, 0.611, 19.793], [1.194, 7.09, 20.161], [8.296, 3.409, 23.848], [6.544, 6.945, 18.007], [10.042, 5.8, 21.836], [2.645, 9.773, 17.734], [8.295, 1.966, 22.323], [4.77, 1.782, 20.238], [1.294, 3.406, 23.851], [3.037, 0.55, 21.837], [2.878, 7.308, 18.236], [3.045, 5.801, 21.837], [10.041, 0.55, 21.838], [3.098, 0.498, 19.666], [4.794, 8.657, 23.844], [6.542, 0.551, 21.837], [10.045, 5.534, 19.558], [8.533, 0.435, 15.881], [1.292, 0.598, 23.795], [6.547, 5.8, 21.834], [6.548, 3.079, 22.034], [3.043, 9.804, 23.422], [6.862, 8.48, 14.354], [1.783, 0.632, 16.496], [5.822, 2.664, 14.755], [4.666, 9.791, 19.539], [10.327, 1.732, 18.106], [5.342, 5.991, 12.677], [10.302, 5.831, 15.68], [5.0, 8.251, 16.332], [1.416, 9.836, 19.952], [6.833, 0.533, 14.11], [1.849, 10.287, 14.702], [7.128, 4.284, 12.176], [4.471, 3.22, 16.615], [6.713, 2.189, 18.165], [6.337, 4.982, 19.625], [8.327, 7.757, 13.202], [6.722, 1.658, 9.309], [4.116, 7.638, 13.872]]}, "structure_after_r2SCAN": {"cell_angstrom": [10.5, 10.5, 29.0], "elements": "O O O O O O O O O O Si O O Si O Si O Si Si Si O O Si O Si Si O O O O O O O O O Si Si Si Si O O O O Si Si Si Si O O O O O O Si O Si Si Si O Si Si O O O Si O O O O O O O Hf O O Hf O O O Hf Hf O Hf O Hf Hf Hf Hf O Hf O O Hf O O O Hf Hf Hf O O O O O O O O O O O O Hf Hf O Hf Hf O O O Hf O O Hf O O O O O Hf O O O O O O Hf O O Hf O O O O Hf O Sn O O O O Sr O O Sr O O Sr O Sr Sn Sr Sr", "tags": "000000101001100110010111001110000001011111110011010100101011101010111111111211222211112211212122112222211112221211221211111121212122122122112222111111111111111111", "positions_angstrom": [[5.554, 1.892, 6.125], [6.562, 4.452, 5.617], [10.26, 9.547, 7.563], [0.335, 1.472, 8.682], [4.855, 10.169, 7.49], [3.696, 0.195, 5.149], [9.78, 4.138, 11.584], [0.95, 10.071, 5.236], [1.354, 9.052, 12.502], [6.982, 8.707, 7.591], [5.445, 3.518, 6.42], [0.214, 9.507, 16.722], [4.791, 1.006, 10.975], [2.313, 3.588, 6.053], [0.058, 5.784, 7.828], [3.466, 7.48, 9.559], [9.913, 8.79, 14.374], [0.138, 5.9, 6.214], [1.889, 1.726, 8.285], [1.113, 8.947, 14.149], [4.656, 7.613, 8.395], [2.04, 7.256, 8.807], [9.326, 9.398, 15.854], [7.89, 3.609, 9.371], [2.177, 0.62, 5.609], [10.296, 10.442, 8.891], [8.083, 1.787, 11.508], [2.352, 0.93, 11.758], [8.729, 3.017, 13.723], [8.821, 9.131, 5.532], [3.919, 3.954, 5.962], [5.776, 3.847, 8.009], [0.394, 7.495, 5.864], [2.238, 0.575, 7.218], [6.264, 9.827, 5.349], [4.809, 9.796, 11.058], [7.304, 8.705, 5.977], [3.383, 1.845, 10.937], [0.968, 6.046, 9.122], [10.109, 6.514, 12.984], [8.879, 0.08, 9.722], [6.151, 5.489, 10.011], [3.569, 8.904, 10.392], [2.732, 4.866, 10.926], [7.601, 5.665, 6.06], [6.919, 4.729, 8.814], [8.865, 0.326, 11.409], [1.836, 7.678, 14.753], [7.612, 5.646, 7.682], [3.599, 6.217, 10.58], [9.173, 5.46, 5.613], [10.346, 0.672, 11.919], [2.057, 3.175, 7.601], [10.387, 9.056, 6.02], [0.884, 9.844, 9.984], [5.102, 0.3, 6.006], [6.488, 5.661, 11.625], [5.566, 8.991, 8.356], [1.825, 4.725, 9.574], [1.17, 10.327, 11.537], [8.519, 3.298, 12.169], [7.103, 7.134, 5.523], [5.025, 9.466, 12.562], [1.957, 2.213, 5.187], [0.078, 5.553, 11.802], [1.336, 4.87, 5.703], [5.93, 9.586, 9.829], [7.66, 6.782, 11.594], [3.5, 3.438, 11.238], [10.543, 6.391, 10.391], [3.006, 1.671, 9.392], [8.194, 9.642, 12.221], [7.214, 4.032, 14.715], [5.776, 5.275, 15.632], [8.629, 6.912, 20.208], [1.496, 7.271, 22.329], [8.31, 3.923, 16.379], [0.102, 4.313, 17.876], [8.496, 5.906, 23.805], [10.246, 4.606, 23.434], [4.998, 2.022, 22.332], [4.998, 5.903, 23.801], [1.81, 3.32, 18.474], [8.549, 1.483, 20.117], [1.278, 8.584, 18.51], [8.823, 2.951, 17.993], [6.744, 9.855, 23.431], [6.749, 4.61, 23.432], [3.366, 2.047, 18.27], [6.594, 0.782, 19.606], [6.745, 8.382, 22.039], [9.812, 9.371, 19.146], [1.495, 2.021, 22.333], [1.49, 1.962, 20.135], [1.495, 8.711, 23.854], [8.494, 0.653, 23.808], [5.14, 8.206, 18.408], [6.742, 6.99, 15.941], [10.244, 9.857, 23.432], [3.247, 3.132, 22.048], [10.246, 3.132, 22.046], [8.493, 8.712, 23.851], [5.0, 3.463, 23.858], [1.844, 2.676, 16.287], [3.367, 4.704, 18.27], [4.903, 6.89, 20.068], [10.332, 6.971, 18.088], [4.993, 0.653, 23.804], [10.246, 8.382, 22.042], [3.246, 8.384, 22.042], [1.506, 4.639, 20.028], [8.496, 7.27, 22.327], [3.025, 6.065, 19.694], [8.143, 6.052, 14.629], [4.995, 7.271, 22.327], [3.247, 4.606, 23.434], [7.053, 9.421, 18.797], [1.497, 5.902, 23.802], [8.668, 4.249, 19.489], [8.461, 8.014, 18.596], [8.541, 8.104, 16.49], [1.667, 5.158, 12.116], [10.39, 0.604, 19.822], [1.351, 7.17, 20.163], [8.497, 3.463, 23.858], [6.777, 6.832, 18.03], [10.243, 5.854, 21.846], [2.428, 10.199, 17.728], [8.496, 2.02, 22.334], [5.015, 1.844, 20.279], [1.496, 3.46, 23.861], [3.239, 0.605, 21.847], [3.098, 7.607, 18.328], [3.246, 5.855, 21.848], [10.242, 0.604, 21.848], [3.237, 0.648, 19.624], [4.996, 8.711, 23.855], [6.743, 0.605, 21.848], [10.231, 5.572, 19.646], [8.523, 0.225, 15.687], [1.493, 0.652, 23.806], [6.748, 5.855, 21.844], [6.749, 3.133, 22.044], [3.245, 9.858, 23.432], [6.861, 8.292, 14.318], [1.344, 0.78, 16.448], [5.988, 2.535, 14.795], [4.793, 9.96, 19.314], [10.451, 1.592, 17.971], [5.294, 5.935, 12.609], [10.372, 5.756, 15.76], [5.168, 8.172, 16.41], [1.597, 9.879, 20.028], [6.723, 0.319, 14.107], [1.556, 10.446, 14.642], [7.145, 4.204, 12.182], [4.406, 3.256, 16.418], [6.921, 2.19, 18.221], [6.407, 4.843, 19.701], [8.382, 7.622, 13.205], [6.741, 1.659, 9.351], [4.207, 7.575, 13.912]]}, "run_times": ["melt and quench of 2 cells with the learned potential PET-MAD, 64 runs (162 atoms): 2,131 to 4,715 s each on 4 vCPUs (AMD EPYC, Intel Xeon).", "r²SCAN relaxation, 127 runs (162 atoms): 116 to 2,075 s each on 16 vCPUs (AMD EPYC, Intel Xeon).", "HSE06 single point, 3 runs (162 atoms): 518 to 958 s each on 16 vCPUs (AMD EPYC)."]}